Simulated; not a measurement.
{"material": "amorphous Hf₅₆La₃₇Si₇ oxide", "family": "amorphous high-κ oxides", "design": {"base": "Hf", "second": "La", "second_percent": 37, "third": "Si", "third_percent": 7, "fourth": null, "fourth_percent": 0, "nitrogen": 0}, "nominal_atomic_percent": {"Hf": 19.89, "La": 13.14, "O": 64.48, "Si": 2.49}, "method": "The learned potential PET-MAD-S 1.6 cooled 6 melts of about 100 atoms (starting temperature 4300 to 4500 K) at 95 to 99 K/ps, with its pressure corrected to DFT's, to 45% of their starting temperature, and then to 300 K in a few ps. r²SCAN+rVV10 then relaxed each glass's atoms and volume at 0 K. Springs kept the hot anions from pairing. So fast a quench leaves more disorder than a real glass has, and the composition may really crystallise or unmix. VASP then calculated the cells in r²SCAN+rVV10 at one k-point, without spin. A cell counts as relaxed if no force is over 0.15 eV/Å. A learned potential proposes how the ions follow a strain or a field, and directions in which it slides are pinned. That can leave one cell's modulus a fifth too high. The moduli are Voigt's averages, an upper bound. Neighbours are counted within 1.32 times the cation's usual distance to its three nearest anions, and their means are over the cations. The mean bond length averages each kind of bond's median. The formation energy is from the elements' crystals and molecules, whose runs had their own cutoff and k-meshes, with no correction. The electrons' responses are plain r²SCAN's. The spectrum is of independent electrons on a finer mesh, with the empty bands raised by HSE06's shift. Tauc's line is fitted where α is 30,000 to 200,000 per cm, and no gap is given where it ends well below the cells' lowest transitions. The index is at 633 nm, from ε∞ in a finite field, with that spectrum's dispersion.", "check_against_measurements": {"summary": "Against measurements on dense films and bulk glasses of oxides and oxynitrides, this method's mean error, and its root-mean-square error in a change, were: density 1% low and 5% (45 cases); Young's modulus 18% low and 21% (29 cases); index 1% high and 3% (34 cases); dielectric constant κ 3% low and 37% (76 cases); Tauc gap 13% low and 23% (31 cases, and 1 with no value). Over amorphous materials of all sorts, they were 1% high and 2% for 50 bond lengths, and 1% high and 13% for 53 coordination numbers. No formation energy or thermal conductivity was compared.", "properties": {"density": {"bar": "met", "least_change_taken_as_resolved": "12%"}, "Young's modulus": {"bar": "missed, with an error in a change of 21% (23% among films), against a bar of 11% and 64% for predicting no change", "least_change_taken_as_resolved": "26%"}, "refractive index": {"bar": "missed, with an error in a change of 4.1% among films, against a bar of 3.5% and 19% for predicting no change", "least_change_taken_as_resolved": "7%"}, "dielectric constant κ": {"bar": "missed, with an error in a change of 37% (45% among films), against a bar of 15% and 90% for predicting no change", "least_change_taken_as_resolved": "57%"}, "Tauc gap": {"bar": "missed, with an error in a change of 23%, against a bar of 9% and 39% for predicting no change", "least_change_taken_as_resolved": "26%"}, "mean bond length": {"bar": "missed, with an error in a change of 2.7% among films, against a bar of 2% and 22% for predicting no change", "least_change_taken_as_resolved": "4%"}, "mean coordination number": {"bar": "missed, with an error in a change of 13% (15% among films), against a bar of 10% and 69% for predicting no change", "least_change_taken_as_resolved": "17%"}}}, "known_limit": "In the comparison with measurements, five of nine films with much La or Zr had a calculated κ of 1.6 to 1.8 times the measured one, though two of LaLuO₃ had a third too little. So a rise in κ that comes from adding either may not be real.", "density_g_per_cm3": {"mean": 7.662, "standard_error": 0.084, "cells": 6}, "youngs_modulus_gpa": {"mean": 106.304, "standard_error": 6.504, "cells": 5}, "refractive_index": {"mean": 2.034, "standard_error": 0.015, "cells": 4}, "static_dielectric_constant": {"mean": 21.191, "standard_error": 0.91, "cells": 4}, "tauc_gap_ev": {"mean": 5.519, "standard_error": 0.054, "cells": 4}, "mean_coordination": {"mean": 6.349, "standard_error": 0.088, "cells": 6}, "mean_bond_length_angstrom": {"mean": 2.247, "standard_error": 0.01, "cells": 6}, "formation_energy_ev_per_atom": {"mean": -3.703, "standard_error": 0.008, "cells": 6}, "reuss_lower_bound_on_youngs_modulus_gpa": 95.231, "neighbours": {"Hf": {"O": {"number": 6.067, "median_distance_angstrom": 2.089}}, "La": {"O": {"number": 7.231, "median_distance_angstrom": 2.515}}, "O": {"Hf": {"number": 1.875, "median_distance_angstrom": 2.089}, "La": {"number": 1.465, "median_distance_angstrom": 2.515}, "Si": {"number": 0.156, "median_distance_angstrom": 1.632}}, "Si": {"O": {"number": 4.0, "median_distance_angstrom": 1.632}}}, "spectrum": {"note": "Near and below the gap it includes the defect states that so fast a quench leaves.", "photon_energy_ev": [4.5, 5.0, 5.5, 6.0, 6.5, 7.0, 7.5, 8.0, 8.5], "epsilon_2": [0.0, 0.0, 0.022, 0.379, 1.438, 3.044, 4.118, 4.567, 4.691]}, "notes_on_the_results": {"remarks": ["Cell 5 gave no elastic constants. They came out unstable, which this method's noise can cause.", "HSE06's highest filled and lowest empty levels at Γ, which may be a defect's, lie 5.17, 5.30, 5.39, 5.37 eV apart in the cells. It puts the six levels on each side of the gap 1.14 eV further apart, on average, than r²SCAN does.", "Tauc's line is fitted to the cells' mean r²SCAN spectrum of independent electrons, raised by that much, where α is 30,000 to 200,000 cm⁻¹. α first reaches 10,000 cm⁻¹ at 5.70 eV and 100,000 cm⁻¹ at 6.25 eV.", "The cells' own indices are 2.007, 2.033, 2.075, 2.020, and those cells' mean density is 7.689 g/cm³."]}, "run_times": ["melt and quench on the learned potential PET-MAD-S 1.6 (with VASP's single points, to correct its pressure), 6 runs (96 to 101 atoms): 4,834 to 18,541 s each on 4 vCPUs (AMD EPYC, Intel Xeon).", "r²SCAN+rVV10 relaxation in VASP, 6 runs (96 to 101 atoms): 609 to 2,351 s each on 16 vCPUs (AMD EPYC, Intel Xeon).", "r²SCAN response to a field in VASP, 4 runs (96 to 101 atoms): 1,918 to 3,407 s each on 16 vCPUs (AMD EPYC, Intel Xeon).", "r²SCAN+rVV10 force constants in VASP, 4 runs (96 to 101 atoms): 778 to 1,382 s each on 16 vCPUs (AMD EPYC, Intel Xeon).", "r²SCAN+rVV10 elastic constants in VASP, 5 runs (96 to 101 atoms): 1,812 to 3,546 s each on 16 vCPUs (AMD EPYC, Intel Xeon).", "HSE06 levels in VASP, 4 runs (96 to 101 atoms): 384 to 562 s each on 16 vCPUs (AMD EPYC, Intel Xeon).", "r²SCAN optical spectrum in VASP, 4 runs (96 to 101 atoms): 865 to 1,741 s each on 16 vCPUs (AMD EPYC).", "r²SCAN+rVV10 elastic constants in VASP, with no result: 2,465 s on 16 vCPUs (AMD EPYC)."]}